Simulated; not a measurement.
{"title": "COF₂ breaking its C–F bond, on bare GaN(10-10)", "sort": "an etchant's dissociation", "process": "chemical etching, by neutral molecules or atoms in a vacuum, with no ions, light or solvent", "equation": "the surface + COF₂(g) → COF (on 1 Ga and 1 N) + F (on 1 Ga)", "notation": "A star marks an atom that is bound to the rest of the solid, a dot a dangling bond, and (g) one molecule or atom in the gas.", "surface": "bare GaN(10-10).", "molecules": ["COF₂, carbonyl fluoride"], "series": [{"series": "A molecule breaks one of its bonds on a bare surface (the surface: bare GaN(10-10))", "what_changes": "the etchant", "here": "COF₂"}, {"series": "A molecule breaks one of its bonds on a bare surface (the etchant: COF₂)", "what_changes": "the surface and its site", "here": "bare GaN(10-10)"}], "method": {"slab": "The slab was cut from the bulk crystal, with 4 bilayers and a bare, relaxed back. The lowest 2 are held. For this record DFT relaxed all but the 48 held atoms of the slab's 96 (Ga₄₈N₄₈), in a periodic cell of 10.85 by 10.35 Å at 118° (0.99 nm²) that is 25 Å high. The cell's sides and the held atoms' places were set beforehand, with our DFT code, another plane-wave PAW code.", "dft": "Plane-wave PAW DFT in VASP 6.6.1, with a cutoff of 500 eV, the Γ point alone, Gaussian smearing of 0.01 eV and a dipole correction. Each gas is one molecule in a box, at the same cutoff. The PAW datasets are VASP's C_GW_new, F_GW_new, Ga_d, N_GW_new and O_GW_new, whose projectors are applied in real space on slabs. Structures were converged on r²SCAN+rVV10's own forces, to 0.03 eV/Å unless a doubt says otherwise, by our optimiser, in which a learned potential only chooses the next point. Each energy is then a single point from a fresh start, with its total moment held at a whole number. Where a closed shell on a slab had orbitals that polarise easily, or a narrow gap, a start with opposed moments was tried too, and a triplet if that won, if the gap was narrow or, in r²SCAN+rVV10, if one atom had filled and empty levels close together. A molecule with a small gap was tried at other total moments. Other methods began from r²SCAN+rVV10's moments, and on a slab kept an open shell's total. The lowest state is given, and that search can miss a lower one. The values in HSE06-D3(BJ), rev-vdW-DF2 and RPBE are such single points on r²SCAN+rVV10's structures, and not those methods' own minima or saddles. RPBE has no dispersion term, so can put a state that dispersion binds, as it does a large adsorbed molecule, far too high. Short launches in RPBE start each run, seed its spins, and print the charges of r²SCAN+rVV10's orbitals, which they then hold still. Their energies and forces, of which VASP can warn, aren't used. HSE06's exact exchange is on VASP's coarser grid (PRECFOCK = Fast), which by an estimate puts about 1% of such cases off by 0.02 to 0.05 eV, or over 10% of a small value.", "search": "Paths were searched with the potential PET-MAD (PET-MAD-S 1.6, learned from r²SCAN without spin), with D3(BJ) added. From 3 choices of reacting atoms it relaxed 105 poses with the bonds half made, tried to climb from 11 of them to saddles, and drove the bonds from 10 other starts, and found 9 paths, repeats included. 4 of the lowest paths were then tried in DFT. The record gives one that runs downhill from the gas if there is one, and otherwise the lowest, preferring those without side reactions. Each saddle has a negative curvature in DFT, and was followed down on both sides. A lower path, or another reaction altogether, may exist. Any barrier between the gas and the path's start wasn't searched for in DFT. Beside those counts, a second search from 29 new starts, with another learned potential, offered DFT one further path. The path that is given came from it. The lowest product was sought from poses of the whole gas, and then by 209 relaxations in another learned potential, with the fragments set down at random sites or as in like cases' products. DFT relaxed 2 of the forms that those searches gave. The times that are listed leave out those searches' runs on the potentials.", "zero_point_terms": "They are harmonic, from the vibrations of 10 atoms at and around the reacting bonds, with all the others held. DFT's are from central differences of 0.03 Å, which soften the turning of an X–H, so that a free H₂'s or HF's reads up to about 200i cm⁻¹. "}, "known_errors": ["This sort of step hasn't been checked against measurements. Where 17 saddles from the same search were set against experiments, mostly for small molecules on silicon and metals, r²SCAN+rVV10's energy from the gas was off by 0.38 eV on average (70% of their mean size), and too low in 16. These checks, and any counts of repeated searches, are from calculations in our DFT code, another code. The quickest 26 of 28 steps that were searched afresh in both codes had the same sort of outcome, though in one a search found only a part of the path. Their r²SCAN+rVV10 barriers and other energies differed by a mean 0.018 eV (under 2%), and by at most 0.05 eV but for two reaction energies (0.13 and 0.28 eV), whose searches probably found different products. The other 2 weren't compared.", "In a random 44 steps with a whole barrier, a harder search from another seed moved that by a mean 0.04 eV (3%), and lowered no highest saddle by over 0.05 eV, but in two it found only a barrier 0.3 or 0.5 eV (5 or 48%) higher. Of eight with a partial or stray path, it lowered one by 1.05 eV (75% of those barriers' mean). Of 11 with no barrier, it gave a saddle in one. ", "Energies are electronic ones, extrapolated to no smearing, with no zero-point, thermal or entropy terms and no spin–orbit coupling. They hold for this slab and coverage, and the slab's size wasn't varied for this case.", "The usual search tries only some starts, at nearby pairs of sites, so for a dissociation it can miss a much easier route, such as an attack from another side or by a farther atom."], "doubts": ["Some of these results are doubtful; see the notes after them."], "reacting_bonds": {"mechanism_searched": "One C–F bond parts. The halves were drawn towards open atoms of the surface, but are free to end anywhere, or to part further.", "site_and_mechanism": "with F drawn to Ga and C to N", "bonds_to_break": ["F99–C97"], "pairs_that_the_search_drew_together": ["Ga85–F99", "N91–C97"]}, "outcome": "One saddle was found on the path.", "values": [{"quantity": "barrier, for a later part of the step", "definition": "The energy of the saddle less that of the path's start.", "eV": {"r²SCAN+rVV10": 0.41, "HSE06-D3(BJ)": 0.53, "rev-vdW-DF2": 0.36, "RPBE": 0.41}, "agreement": "The slab's 3 methods with dispersion span 0.17 eV, or 41% of r²SCAN+rVV10's value.", "zero_point_term_to_add_eV": {"r²SCAN+rVV10": -0.02}}, {"quantity": "saddle's energy from the gas, for a later part of the step", "definition": "The energy of the saddle less that of the reactants apart. It's negative where the saddle lies below the gas's level.", "eV": {"r²SCAN+rVV10": -1.81, "HSE06-D3(BJ)": -1.61, "rev-vdW-DF2": -1.58, "RPBE": -0.7}, "agreement": "The slab's 3 methods with dispersion agree on the sign, and span 0.23 eV, or 13% of r²SCAN+rVV10's value. RPBE, without dispersion, has the same sign as r²SCAN+rVV10.", "zero_point_term_to_add_eV": {"r²SCAN+rVV10": 0.02}}, {"quantity": "reverse barrier, for a part of the step", "definition": "The energy of the saddle less that of the path's end.", "eV": {"r²SCAN+rVV10": 1.96, "HSE06-D3(BJ)": 2.01, "rev-vdW-DF2": 1.83, "RPBE": 2.0}, "agreement": "The slab's 3 methods with dispersion span 0.18 eV, or 9% of r²SCAN+rVV10's value.", "zero_point_term_to_add_eV": {"r²SCAN+rVV10": -0.02}}, {"quantity": "adsorption energy, as an adduct", "definition": "The energy of the path's start less that of the reactants apart. It's negative where the gas binds, and includes the adduct's new bond (N91–C97 at 1.48 Å). Only places near the reacting sites were searched.", "eV": {"r²SCAN+rVV10": -2.22, "HSE06-D3(BJ)": -2.14, "rev-vdW-DF2": -1.95, "RPBE": -1.11}, "agreement": "The slab's 3 methods with dispersion agree on the sign, and span 0.27 eV, or 12% of r²SCAN+rVV10's value. RPBE, without dispersion, has the same sign as r²SCAN+rVV10.", "zero_point_term_to_add_eV": {"r²SCAN+rVV10": 0.04}}, {"quantity": "adsorption energy with no adduct", "definition": "The energy of the adsorbed complex less that of the reactants apart. That is the lowest state found in which the gas has formed no such bond. This case's series take this value.", "eV": {"r²SCAN+rVV10": -0.49}}, {"quantity": "reaction energy", "definition": "The energy of the path's end less that of the reactants apart. It's negative where the step releases energy. The product is the minimum in which this path ends, and may not be the lowest.", "eV": {"r²SCAN+rVV10": -3.77, "HSE06-D3(BJ)": -3.62, "rev-vdW-DF2": -3.41, "RPBE": -2.7}, "agreement": "The slab's 3 methods with dispersion agree on the sign, and span 0.36 eV, or 10% of r²SCAN+rVV10's value. RPBE, without dispersion, has the same sign as r²SCAN+rVV10.", "zero_point_term_to_add_eV": {"r²SCAN+rVV10": 0.04}}], "notes": ["A separate search over sites and conformers found no product of this equation alone that lies more than 0.05 eV below this path's.", "In the potential, 2 of the 9 paths that were found reached the product with no saddle."], "states": {"about": "All of these are r²SCAN+rVV10's, unless a key names another method. An atom's number is its place in the cell, and a bonded neighbour is any atom within about 1.3 times the sum of the covalent radii, which at a saddle can be a mere contact. Energies count from the surface before the step, with any arriving gas far away. An imaginary wavenumber is from DFT's curvature along a direction that the optimiser's model gave, so its size is roughly a lower limit. Stiff vibrations are the harmonic ones above 1300 cm⁻¹, of the atoms around the reacting bonds alone. A slab's gap and edges are those of the whole thin slab at its k-points, surface states and underside included, so they aren't the material's own. Where a molecule has no bound empty level, its LUMO is a state of its box. The dipole is the whole cell's, and is positive where its positive end is on top. Bader's charges are from VASP's smooth valence density, in basins that critic2 found, and in tests lay up to 0.23 e from those of our DFT code (about 6% of Si's, and 10% of H's). ", "in_order": [{"state": "the surface before the step", "is": "a minimum", "bonded_neighbours_Å": {"Ga85": "N91 1.81, N79 1.90, N81 1.90", "N91": "Ga85 1.81, Ga76 1.89, Ga74 1.89"}, "bader_charges_e": {"Ga85": 1.5, "N91": -1.53}, "gap_eV": {"r²SCAN+rVV10": 1.92, "HSE06-D3(BJ)": 2.82}, "band_edges_from_the_vacuum_eV": {"r²SCAN+rVV10": {"highest_filled": -5.88, "lowest_empty": -3.96}, "HSE06-D3(BJ)": {"highest_filled": -6.32, "lowest_empty": -3.5}}, "dipole_e_Å": -0.02}, {"state": "the arriving gas", "is": "a molecule of COF₂", "lengths_Å": {"F99–C97": 1.32}, "stiff_vibrations_per_cm": [1967], "bonded_neighbours_Å": {"C97": "O98 1.17, F99 1.32, F100 1.32", "F99": "C97 1.32"}, "bader_charges_e": {"C97": 2.46, "F99": -0.65}, "homo_lumo_gap_eV": {"r²SCAN+rVV10": 7.49, "HSE06-D3(BJ)": 9.05}}, {"state": "the adsorbed complex", "is": "a minimum off the path, the lowest that was found with the gas whole, which may lie at another site", "energy_eV": -0.49, "lengths_Å": {"F99–C97": 1.36, "F99–Ga85": 2.56, "C97–N92": 2.52}}, {"state": "the path's start", "is": "a minimum", "energy_eV": -2.22, "lengths_Å": {"F99–C97": 1.39, "Ga85–F99": 3.17, "N91–C97": 1.48}, "bonded_neighbours_Å": {"Ga85": "N79 1.87, N81 1.87, N91 1.92", "N91": "C97 1.48, Ga85 1.92, Ga76 2.00, Ga74 2.00", "C97": "O98 1.31, F100 1.39, F99 1.39, N91 1.48", "F99": "C97 1.39"}, "bader_charges_e": {"Ga85": 1.56, "N91": -1.39, "C97": 2.17, "F99": -0.67, "sum over the atoms from the gas": -0.45}, "gap_eV": {"r²SCAN+rVV10": 1.74, "HSE06-D3(BJ)": 2.64}, "dipole_e_Å": -0.42, "other_bonds_since_the_reactants": "Ga86–O98 formed"}, {"state": "the saddle", "is": "a saddle", "energy_eV": -1.81, "lengths_Å": {"F99–C97": 1.66, "Ga85–F99": 2.3, "N91–C97": 1.42}, "imaginary_wavenumber_per_cm": 262, "stiff_vibrations_per_cm": [1396], "bonded_neighbours_Å": {"Ga85": "N81 1.88, N79 1.91, N91 1.91, F99 2.30", "N91": "C97 1.42, Ga85 1.91, Ga74 1.95, Ga76 1.99", "C97": "O98 1.27, F100 1.36, F99 1.66, N91 1.42", "F99": "C97 1.66, Ga85 2.30"}, "bader_charges_e": {"Ga85": 1.64, "N91": -1.43, "C97": 2.08, "F99": -0.63, "sum over the atoms from the gas": -0.48}, "gap_eV": {"r²SCAN+rVV10": 1.83, "HSE06-D3(BJ)": 2.74}, "dipole_e_Å": -0.39, "other_bonds_since_the_reactants": "Ga86–O98 formed"}, {"state": "the path's end", "is": "a minimum", "energy_eV": -3.77, "lengths_Å": {"F99–C97": 3.3, "Ga85–F99": 1.76, "N91–C97": 1.35}, "stiff_vibrations_per_cm": [1326, 1572], "bonded_neighbours_Å": {"Ga85": "F99 1.76, N79 1.93, N81 1.93, N91 2.04", "N91": "C97 1.35, Ga85 2.04, Ga76 2.06, Ga74 2.07", "C97": "O98 1.24, F100 1.32, N91 1.35", "F99": "Ga85 1.76"}, "bader_charges_e": {"Ga85": 1.76, "N91": -1.49, "C97": 2.14, "F99": -0.73, "sum over the atoms from the gas": -0.47}, "gap_eV": {"r²SCAN+rVV10": 1.76, "HSE06-D3(BJ)": 2.66}, "dipole_e_Å": -0.4, "other_bonds_since_the_reactants": "Ga86–O98 formed"}]}, "structures": {"about": "Positions in Å of the reacting groups and the atoms that hold them, with the vacuum along +z. The minima and saddles are r²SCAN+rVV10's. The slab is periodic in its plane, so two bonded atoms may be printed a cell apart.", "the path's start": "Ga74 -5.03 9.09 14.26; Ga76 -2.09 10.68 14.26; N79 -3.37 6.25 14.29; N81 -0.62 7.75 14.28; Ga85 -2.37 7.69 14.95; Ga86 -4.77 12.13 15.16; N91 -3.28 9.36 15.19; C97 -3.56 9.88 16.54; O98 -4.15 11.04 16.61; F99 -2.35 9.89 17.23; F100 -4.28 8.90 17.21", "the saddle": "Ga74 -5.08 9.06 14.18; Ga76 -2.09 10.68 14.22; N79 -3.34 6.27 14.33; N81 -0.61 7.75 14.29; Ga85 -2.33 7.72 15.05; Ga86 -4.72 12.12 15.15; N91 -3.34 9.34 15.00; C97 -3.56 9.74 16.35; O98 -3.74 10.97 16.60; F99 -2.18 9.03 16.93; F100 -4.40 8.91 17.03", "the path's end": "Ga74 -5.04 9.06 14.21; Ga76 -2.08 10.67 14.22; N79 -3.37 6.28 14.27; N81 -0.64 7.76 14.26; Ga85 -2.29 7.55 15.23; Ga86 -4.80 12.17 15.04; N91 -3.27 9.34 15.24; C97 -3.64 9.92 16.40; O98 -4.18 11.02 16.58; F99 -1.98 7.11 16.90; F100 -3.42 9.23 17.51"}, "notes_on_the_results": {"doubts": ["One of the potential's lowest adsorbed complexes reacted as DFT relaxed it, by this step or another, so there may be a way with no barrier.", "The path starts from an adduct, with N91–C97 formed already. No saddle was located for that, and any adsorption energy may be an adduct's."]}, "run_times": ["search for the step's paths with the learned potential PET-MAD and D3(BJ) (100 atoms): 1,985 s on 16 vCPUs (AMD EPYC).", "starts for a second search with the learned potential PET-MAD and D3(BJ) (100 atoms): 216 s on 8 vCPUs (AMD EPYC).", "searches for saddles and their ends with a learned potential, and not DFT (100 atoms): 69 s on one shared H100.", "single points on a second search's paths with the learned potential PET-MAD and D3(BJ) (100 atoms): 50 s on 4 vCPUs (AMD EPYC).", "r²SCAN+rVV10 relaxation in VASP, with the learned potential PET-MAD choosing the steps (96 atoms): 570 s on 16 vCPUs (AMD EPYC).", "r²SCAN+rVV10 single point in VASP, after a rough start in RPBE, 8 runs (96 to 100 atoms): 216 to 351 s each on 32 vCPUs (AMD EPYC, Intel Xeon).", "r²SCAN+rVV10 relaxation of a molecule in VASP, with the learned potential PET-MAD choosing the steps (4 atoms): 619 s on 8 vCPUs (AMD EPYC).", "r²SCAN+rVV10 single point of a molecule in VASP, after a rough start in RPBE (4 atoms): 80 s on 8 vCPUs (AMD EPYC).", "r²SCAN+rVV10 search for saddles and their ends in VASP, with the learned potential PET-MAD choosing the steps (100 atoms): 5,783 s on 32 vCPUs (AMD EPYC).", "r²SCAN+rVV10 relaxation in VASP, with the learned potential PET-MAD choosing the steps, 4 runs (100 atoms): 500 to 1,806 s each on 32 vCPUs (AMD EPYC, Intel Xeon).", "rev-vdW-DF2 single point of a molecule in VASP, after a rough start in RPBE (4 atoms): 43 s on 8 vCPUs (AMD EPYC).", "RPBE single point of a molecule in VASP, after a rough start in RPBE (4 atoms): 26 s on 8 vCPUs (AMD EPYC).", "HSE06-D3(BJ) single point of a molecule in VASP, after a rough start in RPBE (4 atoms): 36 s on 8 vCPUs (AMD EPYC).", "rev-vdW-DF2 single point in VASP, after a rough start in RPBE, 4 runs (96 to 100 atoms): 318 to 616 s each on 16 vCPUs (AMD EPYC, Intel Xeon).", "RPBE single point in VASP, after a rough start in RPBE, 4 runs (96 to 100 atoms): 249 to 514 s each on 16 vCPUs (AMD EPYC, Intel Xeon).", "HSE06-D3(BJ) single point in VASP, after a rough start in RPBE, 4 runs (96 to 100 atoms): 668 to 964 s each on 32 vCPUs (AMD EPYC).", "r²SCAN+rVV10 force constants by finite differences in VASP, 4 runs (96 to 100 atoms): 4,496 to 7,333 s each on 32 vCPUs (AMD EPYC, Intel Xeon).", "r²SCAN+rVV10 force constants by finite differences in VASP (4 atoms): 555 s on 8 vCPUs (AMD EPYC)."]}